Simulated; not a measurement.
{"formula": "Rb2Ce2Se5", "space_group": "Cmce", "property": "magnetic ground state among collinear orders", "method": {"name": "r²SCAN+rVV10", "program": "dft", "known_error": "On compounds of Ce, Yb and the actinides in our tests, it told rightly whether a magnet has a net moment or is an antiferromagnet in 29 of 41, and gave moments to 30 of 43 that have no magnetic order. Its competing phases and elements may have used any of our builds. Put on one zero, their energies agreed within 0.13 meV per atom in nine of ten, but about one magnetic run in fifty ended in another state."}, "notes": ["r²SCAN leaves the 4f electron of trivalent Ce at the Fermi level, which can make an insulator a metal. A partly filled 4f shell has several states in r²SCAN, and a calculation can end in one that is up to 0.1 eV per atom above the lowest."], "caution": "Some of these results are doubtful; see the notes after them.", "structure": {"cell": {"a": 16.492, "b": 8.027, "c": 8.033}, "sites": [["Rb", "8d", 0.2062, 0, 0], ["Ce", "8f", 0, 0.1636, 0.3364], ["Se", "4a", 0, 0, 0], ["Se", "16g", 0.1107, 0.1444, 0.6443]], "relaxed_in": "r²SCAN+rVV10", "starting_structure": "a calculated one from the Alexandria database"}, "values": {"magnetic_order": "none", "kind_of_order_is_decided_in_this_method": true, "net_moment_μB_per_formula_unit": 0.0}, "ground_state": {"method": "r²SCAN+rVV10", "program": "dft", "energy_above_hull_meV_per_atom": 50}, "notes_on_the_results": {"notes": ["No moments survive from a start with parallel spins.", "At its size, the gap in r²SCAN+rVV10 is typically 20 to 40% too narrow, by our tests, and can be under half the real one.", "Its Ce comes out tetravalent, with no moment, which is doubtful in a compound without N, O, F or Cl: in our tests Ce was trivalent in all 30 such compounds that had a gap and a measured structure, though most of their formulas ask for that. So the real crystal, if it exists, may have moments on Ce, and then a narrower gap or none, whatever the method's usual error."]}}